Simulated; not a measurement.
{"property": "hyperfine couplings of a paramagnetic defect, as ESR and ENDOR would see them", "host": "zinc-blende GaP", "formula": "GaP", "defect": "a vacancy of P next to an interstitial H", "symbol": "v_P–H_i", "charge": -1, "spin_S": "1/2", "method": "Every coupling is calculated by DFT, and not measured, in the plane-wave PAW program VASP 6.6.1 (a patched build), with the tensors as in Szász, Hornos, Marsman and Gali (Phys. Rev. B 88, 075202). Each is under its method's name: the screened hybrid HSE06; DD-PBE0, an unscreened hybrid with a share of 1/ε∞ = 0.107 of exact exchange (with ε∞ from r²SCAN in our DFT code); the meta-GGA r²SCAN; or the GGA PBEsol. With less exact exchange a trapped carrier tends to spread further. The cell has 216 sites, on r²SCAN's lattice from our DFT code, with one mean-value k-point, a cutoff of 400 eV and the PAW files Ga_GW, H and P_GW. The starting structure and the spin came from an earlier search over sites, shapes and spins, in r²SCAN and HSE06 in our DFT code. HSE06 relaxed it at that spin, aiming at forces under 0.05 eV/Å. Each method was then made self-consistent at that one structure and spin, from HSE06's orbitals. To show the one k-point's error, which is probably smaller in the hybrids, PBEsol was also run on a 2×2×2 Monkhorst–Pack mesh. It leaves out the frozen core's polarisation at Ga and P. No quadrupole coupling is given for Ga, as the field gradient there depends too much on the PAW file or on spin–orbit coupling. The calculation is scalar-relativistic, with no spin–orbit coupling, and so has no g shift and no orbital term. It has no vibrations either. Nuclear spins, moments and abundances are from EasySpin's table, after Stone (IAEA INDC(NDS)-0658 and 0650).", "lab_check": "For nuclei other than transition-metal guests' own, the method passed its check against 73 measured couplings of 45 centres: HSE06's median error in a coupling's size was 7%, with 65 within 30%. DD-PBE0's was 7%, r²SCAN's 10% and PBEsol's 19%. HSE06's median error in 16 measured quadrupole couplings' sizes was 8%, and 58 of 71 centres had the point group of their source's model. Signs weren't checked, and many of the measured values were read from abstracts or from others' tables. Another 8 measured centres have no finished calculation.", "known_error": "In tests in HSE06 on a few centres, the largest coupling of the atom with the most spin changed by up to 7% in a cell twice as large (5 centres, in SiC, AlN, Si₃N₄ and HfO₂), by up to 3% with a higher cutoff and finer grids (9 centres), and by under 1% when relaxed further (10). In the first two of those tests, weaker couplings changed by up to 11% and 6%. All of those were at the Γ point. For five more centres in smaller cells of InGaZnO₄, In₂O₃ and ZnO, three of them at a mean-value point, the higher cutoff and finer grids changed none by over 4%. In narrower gaps the spin reaches further, and the errors are larger: for Se⁺ in Si, in PBEsol, 512 sites on a mesh changed the nearest Si's coupling by about 20%, and a weaker one by over a factor of two. Each PAW file was tested on a few small radicals or free ions, against all-electron X2C in PySCF in the same functional, with the coupling's operator by our own code. Each isotope below has VASP's error in a for the worst test with s-like spin, and for the worst with pure p or d spin, whose a comes from polarisation alone, where there was such a test. Those errors are percentages of the all-electron HSE06 value, and a positive one lies on the side away from zero. With p or d spin, much of r²SCAN's and PBEsol's difference from HSE06 in a is this error in the core's treatment, so b and the atoms' spins compare the functionals more fairly. The field gradients weren't tested in that way. Quadrupole couplings of B, Zn, Ga, Ge and In may be somewhat off. Searching 61 defects again, with three times the random moves, found a lower state at 7 of their 183 stable charges (4%).", "definitions": "Couplings are for H = S·A·I, with the state's whole spin S, and include the sign of the isotope's magnetic moment. The isotropic part a is the contact term. The axial part b is half of the dipolar principal value of largest size, so an axial tensor has a + 2b along its axis and a − b across it. At g = 2, 28.0 MHz splits a line by 1 mT. Vzz is the electric field gradient's principal value of largest size, and η is |Vxx − Vyy|/|Vzz|. In the methods other than HSE06, b and Vzz are from the principal values whose axes lie nearest to HSE06's. An atom's spin is the net spin, in electrons, of all the space that is nearer to it than to any other atom, so a vacancy's is shared among its neighbours. The parts by angular momentum are those within its PAW sphere, which misses much of a diffuse orbital and can take in some of a neighbour's. Places are in Å from the defect's middle. They and the axes are in the Cartesian frame of the primitive cell below. A small v is a vacancy.", "structure_in_HSE06": {"in_words": "One H lies between the sites, with 1 Ga at 1.59 Å. A 4-fold site of P is empty, 1.02 Å from the H. Of the host's other atoms, these have drawn together: Ga–Ga from 3.86 to 2.73 Å.", "atoms_as_element_x_y_z_spin": ["H 0.16 -0.46 0.16 0.09", "Ga 1.21 -1.04 1.21 0.04", "Ga 0.77 1.86 -1.16 0.03", "Ga -1.16 1.86 0.78 0.03", "Ga -1.44 -0.81 -1.44 0.35", "P -0.14 -2.35 2.62 0.00", "P 2.62 -2.35 -0.14 0.00"]}, "spin_on_all_atoms_by_element": {"HSE06": {"Ga": 0.57, "H": 0.09, "P": 0.34}, "DD-PBE0": {"Ga": 0.56, "H": 0.08, "P": 0.36}, "r²SCAN": {"Ga": 0.56, "H": 0.08, "P": 0.36}, "PBEsol": {"Ga": 0.54, "H": 0.08, "P": 0.38}, "PBEsol on the mesh": {"Ga": 0.54, "H": 0.08, "P": 0.38}}, "isotopes": {"¹H": {"I": "1/2", "γ/2π_MHz/T": 42.577, "natural_abundance_percent": 99.9885, "tests_on_radicals": {"with s-like spin": {"all_electron_a_in_HSE06_MHz": 1440, "VASP's_error_percent": {"HSE06": 0, "r²SCAN": 1, "PBEsol": 0}}}}, "⁶⁹Ga": {"I": "3/2", "γ/2π_MHz/T": 10.248, "Q_barn": 0.171, "natural_abundance_percent": 60.108, "tests_on_radicals": {"with s-like spin": {"all_electron_a_in_HSE06_MHz": 1783, "VASP's_error_percent": {"HSE06": 1, "r²SCAN": -4, "PBEsol": 1}}, "with pure p spin": {"all_electron_a_in_HSE06_MHz": -310, "VASP's_error_percent": {"HSE06": 6, "r²SCAN": 39, "PBEsol": 2}}, "VASP's_error_in_b_in_HSE06_percent": 3}}, "³¹P": {"I": "1/2", "γ/2π_MHz/T": 17.251, "natural_abundance_percent": 100.0, "tests_on_radicals": {"with s-like spin": {"all_electron_a_in_HSE06_MHz": 1159, "VASP's_error_percent": {"HSE06": 2, "r²SCAN": -4, "PBEsol": 3}}, "with pure p spin": {"all_electron_a_in_HSE06_MHz": 131, "VASP's_error_percent": {"HSE06": 14, "r²SCAN": -21, "PBEsol": 31}}, "VASP's_error_in_b_in_HSE06_percent": -1}}}, "about_the_shells": "No symmetry was imposed on the runs. The approximate point group has those of the crystal's operations that keep the nearby atoms within 0.07 Å (0.2 Å in a flexible network, if its bonds match), and the main spins and their couplings within 15%, in HSE06 or on a mesh if one was run. Spins and tensors are averaged over it, since the supercell and its k-point often have less symmetry than the defect. Where they split like nuclei by more than that, the group found is too low. A shell is the nuclei of one element that lie about as far from the defect's middle and whose principal values match within about 5% of the largest, by symmetry or by chance. Its values are their mean, and its place, neighbours and axis are those of one of them. Only the defect's own atoms, those with the most spin and the most strongly coupled are given, and none that lies nearly as close to the defect's image in the next cell. The values are for one frozen structure, whose spin can be gathered on fewer atoms than ESR finds. A real centre that hops or tunnels between like distortions shows their average, and one on another of the host's sites may differ.", "approximate_point_group": "Cs", "shells": [{"nucleus": "¹H", "count": 1, "role": "the defect's own", "place_Å": "0.16 -0.46 0.16", "from_the_nearest_atom_with_the_most_spin_Å": 2.29, "neighbours": "1 Ga at 1.59 Å", "spin_on_each_atom": {"HSE06": 0.087, "DD-PBE0": 0.084, "r²SCAN": 0.082, "PBEsol": 0.081, "PBEsol on the mesh": 0.082}, "spin_in_its_sphere_in_HSE06": {"s": -0.005, "p": 0.003}, "isotropic_a_MHz": {"HSE06": -21.0, "r²SCAN": -22.5, "PBEsol": -7.91, "PBEsol on the mesh": -3.61}, "axial_b_MHz": {"HSE06": 8.41, "DD-PBE0": 7.74, "r²SCAN": 8.46, "PBEsol": 6.83, "PBEsol on the mesh": 6.87}, "principal_values_in_HSE06_MHz": [-29.7, -29.1, -4.2], "axis_of_b_in_HSE06": "0.71 0.02 0.71"}, {"nucleus": "⁶⁹Ga", "count": 1, "role": "the one with the most spin in HSE06", "place_Å": "-1.44 -0.81 -1.44", "neighbours": "1 H at 2.29 Å and 3 P at 2.39 to 2.40 Å", "spin_on_each_atom": {"HSE06": 0.352, "DD-PBE0": 0.328, "r²SCAN": 0.343, "PBEsol": 0.297, "PBEsol on the mesh": 0.297}, "spin_in_its_sphere_in_HSE06": {"s": 0.152, "p": 0.182, "d": -0.001}, "isotropic_a_MHz": {"HSE06": 2409, "DD-PBE0": 2260, "r²SCAN": 2301, "PBEsol": 2028, "PBEsol on the mesh": 2042}, "axial_b_MHz": {"HSE06": 73.3, "DD-PBE0": 68.2, "r²SCAN": 73.8, "PBEsol": 60.6, "PBEsol on the mesh": 59.9}, "principal_values_in_HSE06_MHz": [2556, 2338, 2334], "axis_of_b_in_HSE06": "0.55 0.64 0.55"}, {"nucleus": "⁶⁹Ga", "count": 1, "place_Å": "1.21 -1.04 1.21", "from_the_nearest_atom_with_the_most_spin_Å": 3.75, "neighbours": "1 H at 1.59 Å and 3 P at 2.35 to 2.38 Å", "spin_on_each_atom": {"HSE06": 0.035, "DD-PBE0": 0.034, "r²SCAN": 0.035, "PBEsol": 0.032, "PBEsol on the mesh": 0.033}, "spin_in_its_sphere_in_HSE06": {"s": 0.019, "p": 0.032}, "isotropic_a_MHz": {"HSE06": 292, "DD-PBE0": 286, "r²SCAN": 300, "PBEsol": 272, "PBEsol on the mesh": 266}, "axial_b_MHz": {"HSE06": 14.0, "DD-PBE0": 13.0, "r²SCAN": 14.4, "PBEsol": 11.3, "PBEsol on the mesh": 12.7}, "principal_values_in_HSE06_MHz": [320, 279, 277], "axis_of_b_in_HSE06": "-0.55 0.63 -0.55"}, {"nucleus": "³¹P", "count": 1, "place_Å": "-2.89 0.45 -2.89", "from_the_nearest_atom_with_the_most_spin_Å": 2.4, "neighbours": "4 Ga at 2.35 to 2.40 Å", "spin_on_each_atom": {"HSE06": 0.075, "DD-PBE0": 0.075, "r²SCAN": 0.075, "PBEsol": 0.07, "PBEsol on the mesh": 0.075}, "spin_in_its_sphere_in_HSE06": {"s": 0.01, "p": 0.029, "d": 0.004}, "isotropic_a_MHz": {"HSE06": 199, "DD-PBE0": 192, "r²SCAN": 207, "PBEsol": 182, "PBEsol on the mesh": 181}, "axial_b_MHz": {"HSE06": 19.6, "DD-PBE0": 19.4, "r²SCAN": 19.2, "PBEsol": 17.6, "PBEsol on the mesh": 20.0}, "principal_values_in_HSE06_MHz": [239, 182, 178], "axis_of_b_in_HSE06": "0.63 -0.45 0.63"}, {"nucleus": "⁶⁹Ga", "count": 1, "place_Å": "-4.25 -0.89 -4.25", "from_the_nearest_atom_with_the_most_spin_Å": 3.97, "neighbours": "4 P at 2.35 to 2.37 Å", "spin_on_each_atom": {"HSE06": 0.029, "DD-PBE0": 0.03, "r²SCAN": 0.029, "PBEsol": 0.03, "PBEsol on the mesh": 0.029}, "spin_in_its_sphere_in_HSE06": {"s": 0.009, "p": 0.014, "d": 0.004}, "isotropic_a_MHz": {"HSE06": 139, "DD-PBE0": 143, "r²SCAN": 139, "PBEsol": 143, "PBEsol on the mesh": 134}, "axial_b_MHz": {"HSE06": 7.02, "DD-PBE0": 6.83, "r²SCAN": 7.22, "PBEsol": 6.52, "PBEsol on the mesh": 6.27}, "principal_values_in_HSE06_MHz": [153, 133, 131], "axis_of_b_in_HSE06": "0.40 0.83 0.40"}, {"nucleus": "³¹P", "count": 2, "place_Å": "-0.17 -2.27 -2.85", "from_the_nearest_atom_with_the_most_spin_Å": 2.39, "neighbours": "4 Ga at 2.35 to 2.39 Å", "spin_on_each_atom": {"HSE06": 0.052, "DD-PBE0": 0.053, "r²SCAN": 0.053, "PBEsol": 0.053, "PBEsol on the mesh": 0.05}, "spin_in_its_sphere_in_HSE06": {"s": 0.005, "p": 0.02, "d": 0.003}, "isotropic_a_MHz": {"HSE06": 103, "DD-PBE0": 100.0, "r²SCAN": 107, "PBEsol": 95.9, "PBEsol on the mesh": 96.3}, "axial_b_MHz": {"HSE06": 14.1, "DD-PBE0": 14.5, "r²SCAN": 14.0, "PBEsol": 14.1, "PBEsol on the mesh": 12.8}, "principal_values_in_HSE06_MHz": [131, 90.3, 87.4], "axis_of_b_in_HSE06": "-0.37 0.66 0.65"}, {"nucleus": "⁶⁹Ga", "count": 2, "place_Å": "-4.23 -3.62 -1.52", "from_the_nearest_atom_with_the_most_spin_Å": 3.96, "neighbours": "4 P at 2.36 to 2.37 Å", "spin_on_each_atom": {"HSE06": 0.02, "DD-PBE0": 0.02, "r²SCAN": 0.019, "PBEsol": 0.021, "PBEsol on the mesh": 0.022}, "spin_in_its_sphere_in_HSE06": {"s": 0.006, "p": 0.009, "d": 0.004}, "isotropic_a_MHz": {"HSE06": 98.0, "DD-PBE0": 102, "r²SCAN": 98.4, "PBEsol": 104, "PBEsol on the mesh": 113}, "axial_b_MHz": {"HSE06": 4.96, "DD-PBE0": 4.85, "r²SCAN": 5.14, "PBEsol": 4.65, "PBEsol on the mesh": 4.61}, "principal_values_in_HSE06_MHz": [108, 93.8, 92.2], "axis_of_b_in_HSE06": "0.46 0.43 0.78"}, {"nucleus": "³¹P", "count": 2, "place_Å": "-0.14 3.19 2.52", "from_the_nearest_atom_with_the_most_spin_Å": 5.78, "neighbours": "4 Ga at 2.35 to 2.42 Å", "spin_on_each_atom": {"HSE06": 0.027, "DD-PBE0": 0.028, "r²SCAN": 0.03, "PBEsol": 0.03, "PBEsol on the mesh": 0.026}, "spin_in_its_sphere_in_HSE06": {"s": 0.004, "p": 0.014}, "isotropic_a_MHz": {"HSE06": 75.4, "DD-PBE0": 72.7, "r²SCAN": 82.3, "PBEsol": 73.4, "PBEsol on the mesh": 77.1}, "axial_b_MHz": {"HSE06": 9.32, "DD-PBE0": 9.61, "r²SCAN": 9.96, "PBEsol": 10.2, "PBEsol on the mesh": 8.15}, "principal_values_in_HSE06_MHz": [94.1, 66.6, 65.7], "axis_of_b_in_HSE06": "0.47 0.57 0.67"}], "agreement_between_methods": {"about": "Each is against HSE06. The overlap is 1 − Σ|s − s′|/Σ(|s| + |s′|) over all atoms, and is 1 where their spins are the same. The counts and the mean are over the shells above that have a principal value of 5 MHz or more in HSE06, and the mean is of the changes' sizes, in the principal value whose axis lies nearest to that of HSE06's largest.", "DD-PBE0": {"overlap_of_the_atoms'_spins": 0.97, "shells_with_the_same_sign_of_a": "8 of 8", "same_strongest_shell": true, "mean_change_in_the_largest_principal_value_percent": 5}, "r²SCAN": {"overlap_of_the_atoms'_spins": 0.97, "shells_with_the_same_sign_of_a": "8 of 8", "same_strongest_shell": true, "mean_change_in_the_largest_principal_value_percent": 3}, "PBEsol": {"overlap_of_the_atoms'_spins": 0.93, "shells_with_the_same_sign_of_a": "8 of 8", "same_strongest_shell": true, "mean_change_in_the_largest_principal_value_percent": 12}}, "host_crystal": {"space_group": "F-43m", "primitive_cell_Å": ["2.7260 -2.7260 0.0000", "-2.7260 0.0000 -2.7260", "2.7260 2.7260 0.0000"], "supercell_matrix": [[-3, -6, -3], [-3, 0, 3], [-3, 0, -3]], "nearest_image_Å": 16.4}, "run_times": ["a rough start in PBEsol or PBEsol+U, an HSE06 relaxation, and the couplings in HSE06 and then in the three other methods, and in PBEsol on a mesh, in VASP (216 atoms): 8,502 s on 32 vCPUs (AMD EPYC)."]}